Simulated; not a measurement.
{"formula": "Y2Zn2InAl", "space_group": "Cm", "property": "relaxed structure and formation energy", "method": {"name": "r²SCAN", "program": "dft", "known_error": "On alloys and other crystals with few anions or none in our tests, it missed measured formation enthalpies by 0.05 eV per atom and volumes by 1.5% on average. Its competing phases and elements may have used any of our builds. Put on one zero, their energies agreed within 0.13 meV per atom in nine of ten, but about one magnetic run in fifty ended in another state."}, "notes": ["A learned potential took the relaxation's first steps, and DFT finished it. No distortion of lower symmetry was looked for, except any that an order of spins or orbitals brings, so the crystal may be unstable against one.", "The hull is built from a list of measured and predicted phases of these elements, in the same method. Most of those were relaxed by a learned potential and then loosely by DFT, which in a few left the potential's cell as it was.", "In our tests the cohesive energies of 22 transition metals missed by 0.4 eV per atom on average, and a compound carries its elements' errors in proportion.", "The states at the Fermi level are averaged over about 0.1 eV.", "A label such as Y1 counts that element's sites, in the structure's order.", "Our list of phases has no other structure of this formula, so none was compared."], "caution": "Some of these results are doubtful; see the notes after them.", "values": {"formation_energy_eV_per_atom": -0.526, "energy_above_hull_meV_per_atom": 30, "cohesive_energy_eV_per_atom": 3.39, "band_gap_eV": 0.0, "states_at_fermi_level_per_eV_per_atom": 0.47, "unenhanced_sommerfeld_coefficient_mJ_per_K2_per_mol_of_atoms": 1.11, "density_g_per_cm3": 5.77, "volume_Å3_per_atom": 21.6, "magnetic_order": "ferromagnetic", "kind_of_order_is_decided_in_this_method": false, "net_moment_μB_per_formula_unit": 0.26, "dimensions_of_bonding": 3, "is_polar": true, "nearest_neighbours_Å": {"Zn–Al": 2.59, "Zn–In": 2.69, "Y–Zn": 2.99}, "neighbours": {"Y1": "6 Zn at 3.01 to 3.45 Å, 3 Al (2 at 3.13 and 1 at 3.20 Å), 3 In (2 at 3.13 and 1 at 3.26 Å) and 2 Y at 3.60 and 3.62 Å", "Y2": "6 Zn at 2.99 to 3.37 Å, 3 In (1 at 3.13 and 2 at 3.25 Å), 3 Al (1 at 3.15 and 2 at 3.26 Å) and 2 Y at 3.60 and 3.62 Å", "Zn1": "2 Al at 2.59 Å, 1 In at 2.72 Å, 6 Y at 2.99 to 3.37 Å and 1 Zn at 3.18 Å", "Zn2": "1 Al at 2.59 Å, 2 In at 2.69 Å, 6 Y at 3.01 to 3.45 Å and 1 Zn at 3.18 Å", "In": "3 Zn (2 at 2.69 and 1 at 2.72 Å), 6 Y (3 at 3.13, 2 at 3.25 and 1 at 3.26 Å) and 1 Al at 3.33 Å", "Al": "3 Zn at 2.59 Å, 6 Y at 3.13 to 3.26 Å and 1 In at 3.33 Å"}, "lowest_mixture_of_other_formulas": [{"formula": "YZnIn", "space_group": "P6_3mc", "share_of_atoms": 0.5, "formation_energy_eV_per_atom": -0.593, "structure_is_by_analogy": true}, {"formula": "Y2Zn3Al", "space_group": "Cm", "share_of_atoms": 0.333, "formation_energy_eV_per_atom": -0.487, "structure_is_by_analogy": true}, {"formula": "YAl2", "space_group": "Fd-3m", "share_of_atoms": 0.167, "formation_energy_eV_per_atom": -0.581, "structure_is_from": "the Materials Project"}], "energy_above_that_mixture_meV_per_atom": 30}, "structure": {"cell": {"a": 10.656, "b": 4.533, "c": 7.224, "beta": 132.02}, "sites": [["Y", "2a", 0, 0, 0], ["Y", "2a", 0.0109, 0, 0.5123], ["Zn", "2a", 0.3282, 0, 0.0512], ["Zn", "2a", 0.3484, 0, 0.6313], ["In", "2a", 0.6721, 0, 0.4023], ["Al", "2a", 0.6758, 0, 0.9456]], "relaxed_in": "r²SCAN", "before_relaxation": {"source": "a calculated one from the Open Quantum Materials Database", "space_group": "Cm", "cell": {"a": 10.686, "b": 4.577, "c": 7.175, "beta": 131.63}, "sites": [["Y", "2a", 0, 0, 0], ["Y", "2a", 0.0049, 0, 0.5068], ["Zn", "2a", 0.3247, 0, 0.048], ["Zn", "2a", 0.346, 0, 0.6291], ["In", "2a", 0.6685, 0, 0.4046], ["Al", "2a", 0.6721, 0, 0.9378]]}}, "notes_on_the_results": {"notes": ["Its moments are too faint for the states to be ranked, so the kind of order isn't decided.", "The formation energy is relative to hcp Y (ferromagnetic in r²SCAN, unlike the real metal; the moments lower that metal by about 40 meV per Y atom), hcp Zn, tetragonal In and fcc Al.", "DFT often gives a metal weak moments that the real one lacks, so this one's may not be real."]}, "run_times": {"relaxation_and_ground_state": ["The learned potential PET-MAD, first guess at the structure, which DFT may not use (6 atoms): 15 s on 4 vCPUs (AMD EPYC).", "r²SCAN single point, 5 runs (6 atoms): from 9 s (256 k-points, light settings) to 27 s (256 k-points, spin-polarised, light settings) on 4 vCPUs (AMD EPYC), summing to 92 s.", "r²SCAN single point, 5 runs (spin-polarised): from 9 s (12 atoms, 128 k-points, light settings) to 31 s (6 atoms, 756 k-points) on 16 vCPUs (AMD EPYC), summing to 77 s.", "r²SCAN relaxation (6 atoms, 320 k-points, spin-polarised, 8 steps): 35 s on 16 vCPUs (AMD EPYC).", "r²SCAN single point with band energies (6 atoms, 756 k-points, bands at 468 k-points, spin-polarised): 39 s on 16 vCPUs (AMD EPYC).", "Together these used 47 vCPU-minutes."]}}